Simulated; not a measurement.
{"formula": "Li2ThSnBr8", "space_group": "P-1", "property": "spin–orbit splittings at the band edges", "method": {"name": "r²SCAN with spin–orbit coupling", "program": "dft", "known_error": "In our tests on 11 semiconductors with no atom heavier than tellurium, r²SCAN's split-off energies were typically 5% under the measured ones (in Carrier and Wei, arXiv:cond-mat/0403409), while its gaps are usually too narrow, and its spin splittings have had only one test against measurement (Sakano et al., arXiv:1205.3005)."}, "notes": ["The bands, and so the gap, were made self-consistent with spin–orbit coupling, with no atom moved.", "The crystal has an inversion, which with time reversal keeps every level twofold, so no band's spins are split.", "Coordinates of k are in the reciprocal axes of the conventional cell.", "The remaining notes are on the crystal's structure and ground state.", "The gap of a halide in r²SCAN+rVV10 is typically 25 to 35% too narrow, by our tests."], "values": {"r²SCAN_gap_without_the_coupling_eV": 3.02, "r²SCAN_gap_with_the_coupling_eV": 2.98, "valence_top_at": "zone-boundary point k = (0, 0, 0.5)", "conduction_bottom_at": "zone-boundary point k = (0.5, 0, 0)", "valence_spin_splitting_meV": 0, "valence_spin_splitting_coefficient_α_eV_Å": 0, "conduction_spin_splitting_meV": 0, "conduction_spin_splitting_coefficient_α_eV_Å": 0}, "structure": {"cell": {"a": 6.787, "b": 6.912, "c": 8.781, "alpha": 72.38, "beta": 89.91, "gamma": 78.11}, "sites": [["Li", "2i", 0.4569, 0.354, 0.6721], ["Th", "1a", 0, 0, 0], ["Sn", "1b", 0, 0, 0.5], ["Br", "2i", 0.1177, 0.2385, 0.1822], ["Br", "2i", 0.0978, 0.2646, 0.697], ["Br", "2i", 0.39, 0.748, 0.0466], ["Br", "2i", 0.407, 0.741, 0.5651]], "relaxed_in": "r²SCAN+rVV10", "starting_structure": "a calculated one from the Alexandria database"}, "ground_state": {"method": "r²SCAN+rVV10", "program": "dft", "energy_above_hull_meV_per_atom": 60, "magnetic_order": "none"}, "notes_on_the_results": {"notes": ["Without the coupling, neither edge is a threefold level that lies clear of the other bands, so no split-off energy is given."]}, "run_times": {"this_property": ["r²SCAN single point (12 atoms, 24 k-points): 16 s on 4 vCPUs (Intel Xeon).", "r²SCAN single point (12 atoms, 120 k-points): 15 s on 16 vCPUs (Intel Xeon).", "r²SCAN single point with band energies, 2 runs (12 atoms, 24 k-points): 7 s (bands at 105 k-points) and 13 s (bands at 52 k-points) on 16 vCPUs.", "r²SCAN+SOC single point with band energies (12 atoms, 24 k-points, with a search for the band edges over many further k-points): 6 s on 16 vCPUs (AMD EPYC).", "Together these used 12 vCPU-minutes."]}}